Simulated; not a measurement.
{"formula": "Ag2UV2Se6", "space_group": "C2/m", "property": "band gap", "method": {"name": "HSE06, without phonons or spin–orbit coupling", "program": "dft", "known_error": "We have no test on such magnets, and in our tests on four magnetic dioxides of actinides HSE06 missed the measured gap by 0.3 eV on average."}, "notes": ["The least direct gap is taken within one spin.", "HSE06's band edges were sought on its k-mesh, at points where the ground state's bands lie at or near their edges, and where its own levels pointed to a narrower gap. So a place that symmetry doesn't fix is usually taken from those bands, and is only rough.", "HSE06 can open a false gap in a magnetic chalcogenide, pnictide or intermetallic compound of V, Cr, Fe, Co or Ni that is really a metal, or make a real gap far too wide: in one of our tests three times the measured one.", "Spin–orbit coupling, which is left out, splits a partly filled f shell, and may change this gap markedly.", "Coordinates of k are in the reciprocal axes of the conventional cell.", "The remaining notes are on the crystal's structure and ground state.", "A partly filled 5f shell has several states in r²SCAN, and a calculation can end in one that is up to 0.1 eV per atom above the lowest, with another gap and another ranking of the magnetic orders.", "The ground state's moments on uranium are the spins alone, without the orbital moments that spin–orbit coupling brings. The real moments on uranium, and their order, may be quite different, or they may vanish.", "r²SCAN puts the filled 5f levels of uranium too high and the empty ones too low, so the real gap may be much wider than r²SCAN's.", "r²SCAN can choose the wrong magnetic order, or give one to a crystal that really has none."], "caution": "The crystal's structure or ground state is in some doubt; see the notes after the results.", "structure": {"cell": {"a": 6.659, "b": 11.277, "c": 6.828, "beta": 97.19}, "sites": [["Ag", "4g", 0, 0.1279, 0], ["U", "2c", 0, 0, 0.5], ["V", "4h", 0, 0.3478, 0.5], ["Se", "4i", 0.3219, 0, 0.2637], ["Se", "8j", 0.2055, 0.1824, 0.7142]], "relaxed_in": "r²SCAN", "starting_structure": "a calculated one from the Alexandria database"}, "values": {"band_gap_eV": 0.85, "gap_type": "indirect", "valence_top_at": "near k = (0.31, 0, −0.37)", "conduction_bottom_at": "zone-boundary point k = (0, 1, 0)", "least_direct_gap_eV": 0.92, "least_direct_gap_at": "zone-boundary point k = (0, 1, 0)", "band_gap_with_spin_orbit_eV": null}, "ground_state": {"method": "r²SCAN", "program": "dft", "energy_above_hull_meV_per_atom": 6, "band_gap_eV": 0.3, "band_gap_with_spin_orbit_eV": 0.31, "magnetic_order": "ferromagnetic", "kind_of_order_is_decided_in_this_method": false}, "notes_on_the_results": {"notes": ["Both edges belong to the majority spin.", "HSE06 with spin–orbit coupling isn't set up here for magnets. The change that the coupling makes in r²SCAN would leave a gap of 0.86 eV, but what it does to this partly filled shell there needn't hold in HSE06.", "The remaining notes are on the crystal's structure and ground state.", "The magnetic order is undecided, since the lowest states are too close to rank with confidence.", "The gap depends on the order: in r²SCAN and on the same k-points, another state, with opposed spins and no net moment, has a gap that is 0.06 eV wider."]}, "run_times": {"this_property": ["HSE06 single point with band energies, 3 runs (11 atoms, 30 k-points, spin-polarised): from 6.2 min (bands at 5 k-points) to 11 min (bands at 8 k-points) on 16 vCPUs (Intel Xeon), summing to 23 min.", "PBEsol+U single point, 4 runs (11 atoms, 12 k-points, spin-polarised): 21 s to 2.3 min each on 4 vCPUs (Intel Xeon), summing to 5.5 min.", "PBEsol+U search for the lowest filling of the orbitals (11 atoms, 12 k-points, spin-polarised, light settings): 3.1 min on 4 vCPUs (Intel Xeon).", "Together these used 6.7 vCPU-hours."]}}